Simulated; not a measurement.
{"title": "SiCl₄(g) → SiCl₃* + Cl*, at two bonded surface atoms (bare Ge and bare Ge) on otherwise H-covered Ge(110)", "sort": "dissociative adsorption", "process": "epitaxy on Ge from the vapour, or its doping, pretreatment or contamination", "equation": "SiCl₄(g) → SiCl₃* + Cl*", "surface": "H-covered Ge(110): unreconstructed. Each dangling bond bears H, except at the reacting site. The site is two bonded surface atoms (Ge and Ge), which are bare. What it costs to uncover a site isn't counted. In the equation, * marks a group on the surface.", "molecules": ["silicon tetrachloride"], "series": [{"series": "dissociative adsorption, as the reaction changes (crystal: Ge; face: (110); cover of the other sites: H; at two bonded surface atoms (bare Ge and bare Ge))", "what_changes": "the reaction", "here": "SiCl₄(g) → SiCl₃* + Cl*"}, {"series": "dissociative adsorption, as the crystal changes (reaction: SiCl₄(g) → SiCl₃* + Cl*; face: (110); cover of the other sites: H; site: two bonded surface atoms)", "what_changes": "the crystal", "here": "Ge, at two bonded surface atoms (bare Ge and bare Ge)"}, {"series": "dissociative adsorption, as the face changes (reaction: SiCl₄(g) → SiCl₃* + Cl*; crystal: Ge; cover of the other sites: H)", "what_changes": "the face", "here": "(110), at two bonded surface atoms (bare Ge and bare Ge)"}], "method": {"slab": "The slab has 5 atomic layers, and was built at the bulk's r²SCAN+rVV10 lattice constants. Its lowest layer is held, as is the underside's ending of H. The top's reconstruction and cover were chosen, and weren't tested against others. For this record DFT relaxed all but the 24 held atoms of the slab's 82 (Ge₆₀H₂₂), in a periodic cell of 12.00 by 11.31 Å at 90° (1.36 nm²) that is 27.5 Å high.", "dft": "Plane-wave PAW DFT in our DFT code, with a cutoff of 510 eV (around which the plane waves fade out), a 2×2 mesh of k-points shifted from Γ by 0.5 and 0.5 of a step, Gaussian smearing of 0.02 eV and a dipole correction. Each gas is one molecule in a box, at the same cutoff. Structures were converged on r²SCAN+rVV10's own forces, to 0.03 eV/Å unless a doubt says otherwise, by our optimiser, in which a learned potential only chooses the next point. Each energy is then a single point with a search for lower electronic states, magnetic ones included. The values in HSE06-D3(BJ), rev-vdW-DF2 and RPBE are such single points on r²SCAN+rVV10's structures, and not those methods' own minima or saddles. RPBE has no dispersion term, so can put a state that dispersion binds, as it does a large adsorbed molecule, far too high.", "search": "Paths were searched with the potential PET-MAD (PET-MAD-S 1.6, learned from r²SCAN without spin), with D3(BJ) added. From 2 choices of reacting atoms it relaxed 96 poses with the bonds half made, tried to climb from 2 of them to saddles, and drove the bonds from 10 other starts, and found 10 paths, repeats included. One of the lowest paths was then tried in DFT. Each saddle has a negative curvature in DFT, and was followed down on both sides. A lower path, or another reaction altogether, may exist. Any barrier between the gas and the path's start wasn't searched for in DFT.", "clusters": "A value “on a cluster” is the slab's in HSE06-D3(BJ), plus the named method's less HSE06-D3(BJ)'s on H12Cl4Ge6Si, which is cut from each structure around the reacting atoms, with H on its 10 cut bonds. A gas is its own cluster. Those runs are our DFT code's, all-electron and scalar-relativistic, with the functionals in x2c-TZVPPall with added diffuse functions, and with no counterpoise correction. Whatever the cluster leaves out, such as most of a molecule's binding by dispersion, stays the hybrid's. As a test of the cut, the change from r²SCAN+rVV10 to HSE06-D3(BJ) in the barrier differs by 0.00 eV between cluster and slab, or 1% of that value.", "zero_point_terms": "They are harmonic, from the vibrations of 13 atoms at and around the reacting bonds, with all the others held. Each is for r²SCAN+rVV10's own states, and needn't suit a method whose value is between others.", "warnings": "The optimiser's points go through the program's interface for dynamics, which can warn of a trajectory's energy whenever the search jumps to an unrelated structure. A real change of electronic state at a given structure shows against its single point, and is then listed as a doubt."}, "known_errors": ["This sort of step missed our check against measurements. Against 3 measured activation energies of hydrides' and HCl's sticking on Si(001) and Ge(001), with zero-point terms added and the lowest of our mechanisms for each, r²SCAN+rVV10 was off by 0.33 eV on average (98% of their mean size), and too low in each. On the same structures the error was 0.26 eV (77%) in HSE06-D3(BJ), 0.21 eV (62%) in rev-vdW-DF2, 0.19 eV (57%) in RPBE. An apparent activation energy of sticking is only a rough measure of the saddle's energy from the gas.", "In 94 random steps of this kind, a second search with two to four times the tries found a path more than 0.1 eV lower, or one with no barrier, in 6, where barriers averaged 1.0 eV. Six slower ones hadn't ended, and neither search can find a mechanism that wasn't among its routes.", "On our structures, mostly of non-metals, VASP's single points repeated 133 of r²SCAN+rVV10's barriers to 0.008 eV on average (1% of their mean size), and 159 reaction energies to 0.012 eV (1%). A finer k-mesh moved such values by under 0.01 eV on average (under 1%), and by 0.17 eV at most.", "Energies are electronic ones, extrapolated to no smearing, with no zero-point, thermal or entropy terms and no spin–orbit coupling. They hold for this slab and coverage, and the slab's size wasn't varied for this case."], "reacting_bonds": {"site_and_mechanism": "SiCl₃ goes to a surface Ge atom and Cl to the other", "bonds_to_form": ["Si83–Ge8", "Cl84–Ge4"], "bonds_to_break": ["Si83–Cl84"]}, "outcome": "One saddle was found on the path.", "values": [{"quantity": "barrier", "definition": "The energy of the saddle less that of the path's start.", "eV": {"r²SCAN+rVV10": 0.6, "HSE06-D3(BJ)": 0.6, "rev-vdW-DF2": 0.64, "RPBE": 0.89, "ωB97M-V on a cluster": 0.67}, "agreement": "The slab's 3 methods with dispersion span 0.04 eV, or 7% of r²SCAN+rVV10's value.", "zero_point_term_to_add_eV": {"r²SCAN+rVV10": 0.0}}, {"quantity": "saddle's energy from the gas", "definition": "The energy of the saddle less that of the reactants apart. It's negative where the saddle lies below the gas's level.", "eV": {"r²SCAN+rVV10": 0.24, "HSE06-D3(BJ)": 0.06, "rev-vdW-DF2": 0.31, "RPBE": 1.13, "ωB97M-V on a cluster": 0.17}, "agreement": "The slab's 3 methods with dispersion agree on the sign, and span 0.25 eV, or 104% of r²SCAN+rVV10's value. RPBE, without dispersion, has the same sign as r²SCAN+rVV10.", "zero_point_term_to_add_eV": {"r²SCAN+rVV10": 0.01}}, {"quantity": "reverse barrier", "definition": "The energy of the saddle less that of the path's end.", "eV": {"r²SCAN+rVV10": 1.73, "HSE06-D3(BJ)": 1.83, "rev-vdW-DF2": 1.5, "RPBE": 1.39, "ωB97M-V on a cluster": 1.83}, "agreement": "The slab's 3 methods with dispersion span 0.33 eV, or 19% of r²SCAN+rVV10's value.", "zero_point_term_to_add_eV": {"r²SCAN+rVV10": -0.02}}, {"quantity": "largest rise", "definition": "Each method's own largest rise from one state to a later one, between the reactants and the products, among the states that it calculated. In r²SCAN+rVV10 it's from the path's start to the saddle.", "eV": {"r²SCAN+rVV10": 0.6, "HSE06-D3(BJ)": 0.6, "rev-vdW-DF2": 0.64, "RPBE": 1.13, "ωB97M-V on a cluster": 0.67}, "agreement": "The slab's 3 methods with dispersion span 0.04 eV, or 7% of r²SCAN+rVV10's value.", "zero_point_term_to_add_eV": {"r²SCAN+rVV10": 0.0}}, {"quantity": "adsorption energy", "definition": "The energy of the path's start less that of the reactants apart. It's negative where the gas binds, before it reacts. Only places near the reacting sites were searched.", "eV": {"r²SCAN+rVV10": -0.36, "HSE06-D3(BJ)": -0.53, "rev-vdW-DF2": -0.33, "RPBE": 0.24, "ωB97M-V on a cluster": -0.49}, "agreement": "The slab's 3 methods with dispersion agree on the sign, and span 0.20 eV, or 56% of r²SCAN+rVV10's value. RPBE, without dispersion, has the opposite sign to r²SCAN+rVV10.", "zero_point_term_to_add_eV": {"r²SCAN+rVV10": 0.01}}, {"quantity": "reaction energy", "definition": "The energy of the path's end less that of the reactants apart. It's negative where the step releases energy. The product is the minimum in which this path ends, and may not be the lowest.", "eV": {"r²SCAN+rVV10": -1.5, "HSE06-D3(BJ)": -1.76, "rev-vdW-DF2": -1.19, "RPBE": -0.26, "ωB97M-V on a cluster": -1.66}, "agreement": "The slab's 3 methods with dispersion agree on the sign, and span 0.57 eV, or 38% of r²SCAN+rVV10's value. RPBE, without dispersion, has the same sign as r²SCAN+rVV10.", "zero_point_term_to_add_eV": {"r²SCAN+rVV10": 0.03}}], "rate_constants": {"about": "log₁₀ of rates in s⁻¹ over one saddle at one site, by harmonic transition-state theory. Each takes its method's energies, and r²SCAN+rVV10's quantum vibrations of the atoms that the zero-point terms cover, with those under 50 cm⁻¹ raised to that. The spread is that of the methods with dispersion. It isn't the whole error, since tunnelling, other paths, anharmonic motion and the other atoms' entropy are left out. None is given where a barrier is too low for the theory, or from a molecule that the method binds by under 3kT. They haven't been checked against measurements, and aren't rates of growth or etching.", "tables": [{"of": "From the gas over the saddle. It's for a free site and an ideal gas at 1 Torr, and holds while adsorbed molecules mostly desorb again. None is given where they would mostly fill the site.", "rates": [{"celsius": 300, "log10_per_second": {"r²SCAN+rVV10": -1.5, "HSE06-D3(BJ)": 0.0, "rev-vdW-DF2": -2.2, "RPBE": -9.4, "ωB97M-V on a cluster": -1.0}, "spread_in_decades": 2.2}, {"celsius": 400, "log10_per_second": {"r²SCAN+rVV10": -1.1, "HSE06-D3(BJ)": 0.2, "rev-vdW-DF2": -1.7, "RPBE": -7.8, "ωB97M-V on a cluster": -0.6}, "spread_in_decades": 1.9}, {"celsius": 500, "log10_per_second": {"r²SCAN+rVV10": -0.8, "HSE06-D3(BJ)": 0.4, "rev-vdW-DF2": -1.2, "RPBE": -6.6, "ωB97M-V on a cluster": -0.3}, "spread_in_decades": 1.6}]}, {"of": "From the path's start over the saddle. The molecule can desorb instead, so this doesn't rank gases by how readily they react.", "rates": [{"celsius": 300, "log10_per_second": {"r²SCAN+rVV10": 6.6, "HSE06-D3(BJ)": 6.6, "rev-vdW-DF2": 6.2, "RPBE": null, "ωB97M-V on a cluster": 6.0}, "spread_in_decades": 0.6}, {"celsius": 400, "log10_per_second": {"r²SCAN+rVV10": 7.3, "HSE06-D3(BJ)": 7.3, "rev-vdW-DF2": 7.0, "RPBE": null, "ωB97M-V on a cluster": 6.8}, "spread_in_decades": 0.5}, {"celsius": 500, "log10_per_second": {"r²SCAN+rVV10": 7.9, "HSE06-D3(BJ)": 7.9, "rev-vdW-DF2": 7.6, "RPBE": null, "ωB97M-V on a cluster": 7.5}, "spread_in_decades": 0.4}]}, {"of": "Backwards from the path's end over the saddle.", "rates": [{"celsius": 300, "log10_per_second": {"r²SCAN+rVV10": -2.5, "HSE06-D3(BJ)": -3.3, "rev-vdW-DF2": -0.4, "RPBE": 0.5, "ωB97M-V on a cluster": -3.3}, "spread_in_decades": 2.9}, {"celsius": 400, "log10_per_second": {"r²SCAN+rVV10": -0.2, "HSE06-D3(BJ)": -0.9, "rev-vdW-DF2": 1.5, "RPBE": 2.3, "ωB97M-V on a cluster": -1.0}, "spread_in_decades": 2.5}, {"celsius": 500, "log10_per_second": {"r²SCAN+rVV10": 1.5, "HSE06-D3(BJ)": 0.8, "rev-vdW-DF2": 3.0, "RPBE": 3.7, "ωB97M-V on a cluster": 0.8}, "spread_in_decades": 2.2}]}]}, "states": {"about": "All of these are r²SCAN+rVV10's, unless a key names another method. An atom's number is its place in the cell, and a bonded neighbour is any atom within about 1.3 times the sum of the covalent radii, which at a saddle can be a mere contact. Energies count from the surface before the step, with any arriving gas far away. An imaginary wavenumber is from DFT's curvature along a direction that the optimiser's model gave, so its size is a lower limit. Stiff vibrations are the harmonic ones above 1300 cm⁻¹, of the atoms around the reacting bonds alone. Bader's charges are left out where their basins were doubtful, and on a slab with covalent bonds between like atoms, where their signs can mislead. Löwdin's are on another scale, and are too positive by the electrons that their orbitals miss, as their mean shows. A slab's gap and edges are those of the whole thin slab at its k-points, surface states and underside included, so they aren't the material's own. Those points omit Γ, so they can overstate even the slab's gap, and serve only to compare states. Where a molecule has no bound empty level, its LUMO is a state of its box. The dipole is the whole cell's, and is positive where its positive end is on top.", "in_order": [{"state": "the surface before the step", "is": "a minimum", "stiff_vibrations_per_cm": [2015, 2043], "bonded_neighbours_Å": {"Ge4": "Ge8 2.43, Ge7 2.43, Ge16 2.43", "Ge8": "Ge4 2.43, Ge5 2.50, Ge20 2.57"}, "loewdin_charges_e": {"Ge4": 0.18, "Ge8": -0.08, "mean of all atoms": 0.03}, "gap_eV": {"r²SCAN+rVV10": 0.98, "HSE06-D3(BJ)": 1.33}, "band_edges_from_the_vacuum_eV": {"r²SCAN+rVV10": {"highest_filled": -5.0, "lowest_empty": -4.02}, "HSE06-D3(BJ)": {"highest_filled": -5.14, "lowest_empty": -3.81}}, "dipole_e_Å": -0.06}, {"state": "the arriving gas", "is": "a molecule of SiCl₄", "lengths_Å": {"Si83–Cl84": 2.02}, "bonded_neighbours_Å": {"Si83": "Cl84 2.02, Cl85 2.02, Cl86 2.02, Cl87 2.02", "Cl84": "Si83 2.02"}, "loewdin_charges_e": {"Si83": 1.19, "Cl84": -0.2, "mean of all atoms": 0.08}, "homo_lumo_gap_eV": {"r²SCAN+rVV10": 7.08, "HSE06-D3(BJ)": 7.89}}, {"state": "the path's start", "is": "a minimum", "energy_eV": -0.36, "lengths_Å": {"Si83–Ge8": 4.33, "Cl84–Ge4": 3.34, "Si83–Cl84": 2.04}, "stiff_vibrations_per_cm": [2019, 2049], "bonded_neighbours_Å": {"Ge4": "Ge8 2.43, Ge7 2.44, Ge16 2.44", "Ge8": "Ge4 2.43, Ge5 2.50, Ge20 2.56", "Si83": "Cl85 2.02, Cl87 2.02, Cl86 2.02, Cl84 2.04", "Cl84": "Si83 2.04"}, "loewdin_charges_e": {"Ge4": 0.18, "Ge8": -0.1, "Si83": 1.17, "Cl84": -0.18, "mean of all atoms": 0.03}, "gap_eV": {"r²SCAN+rVV10": 1.08, "HSE06-D3(BJ)": 1.43}, "dipole_e_Å": 0.07}, {"state": "the saddle", "is": "a saddle", "energy_eV": 0.24, "lengths_Å": {"Si83–Ge8": 2.96, "Cl84–Ge4": 2.6, "Si83–Cl84": 2.19}, "angles_deg": {"Cl84–Si83–Ge8": 78, "Si83–Cl84–Ge4": 102}, "imaginary_wavenumber_per_cm": 104, "stiff_vibrations_per_cm": [2034, 2074], "bonded_neighbours_Å": {"Ge4": "Ge8 2.42, Ge16 2.44, Ge7 2.44, Cl84 2.60", "Ge8": "Ge4 2.42, Ge5 2.47, Ge20 2.50, Si83 2.96", "Si83": "Cl85 2.04, Cl87 2.05, Cl86 2.07, Cl84 2.19, Ge8 2.96", "Cl84": "Si83 2.19, Ge4 2.60"}, "loewdin_charges_e": {"Ge4": 0.23, "Ge8": -0.14, "Si83": 1.06, "Cl84": -0.12, "mean of all atoms": 0.03}, "gap_eV": {"r²SCAN+rVV10": 1.52, "HSE06-D3(BJ)": 1.91}, "dipole_e_Å": -0.29}, {"state": "the path's end", "is": "a minimum", "energy_eV": -1.5, "lengths_Å": {"Si83–Ge8": 2.42, "Cl84–Ge4": 2.2, "Si83–Cl84": 3.95}, "stiff_vibrations_per_cm": [2077, 2088], "bonded_neighbours_Å": {"Ge4": "Cl84 2.20, Ge16 2.44, Ge7 2.44, Ge8 2.45", "Ge8": "Si83 2.42, Ge5 2.45, Ge4 2.45, Ge20 2.49", "Si83": "Cl87 2.05, Cl85 2.05, Cl86 2.05, Ge8 2.42", "Cl84": "Ge4 2.20"}, "loewdin_charges_e": {"Ge4": 0.3, "Ge8": -0.07, "Si83": 0.93, "Cl84": -0.27, "mean of all atoms": 0.03}, "gap_eV": {"r²SCAN+rVV10": 2.08, "HSE06-D3(BJ)": 2.45}, "dipole_e_Å": -0.34}]}, "structures": {"about": "Positions in Å of the reacting groups and the atoms that hold them, with the vacuum along +z. The slab is periodic in its plane, so two bonded atoms may be printed a cell apart. The minima and saddles are r²SCAN+rVV10's.", "the path's start": "Ge4 2.23 4.63 14.86; Ge5 5.95 4.32 15.19; Ge7 0.04 5.67 15.14; Ge8 4.11 5.96 15.65; Ge16 2.03 2.82 13.23; Ge20 3.95 6.99 13.31; Si83 2.40 4.06 19.14; Cl84 1.54 2.95 17.66; Cl85 1.79 5.97 18.98; Cl86 1.81 3.30 20.92; Cl87 4.41 3.94 18.97", "the saddle": "Ge4 2.11 4.51 14.89; Ge5 5.92 4.27 15.17; Ge7 -0.04 5.64 15.16; Ge8 4.04 5.84 15.48; Ge16 2.00 2.75 13.21; Ge20 4.02 7.07 13.31; Si83 3.38 5.28 18.32; Cl84 2.49 3.57 17.28; Cl85 2.25 6.97 18.35; Cl86 2.93 4.47 20.17; Cl87 5.40 5.49 18.53", "the path's end": "Ge4 1.97 4.30 15.13; Ge5 6.01 4.21 15.19; Ge7 -0.06 5.66 15.17; Ge8 4.02 5.63 15.32; Ge16 2.00 2.81 13.20; Ge20 4.00 7.10 13.31; Si83 3.90 6.28 17.64; Cl84 1.91 2.96 16.88; Cl85 1.96 6.42 18.29; Cl86 4.79 4.77 18.69; Cl87 4.79 8.01 18.27"}, "run_times": ["relaxations with the learned potential PET-MAD and D3(BJ) (82 atoms): 18 s on 8 vCPUs (Intel Xeon).", "search for the step's paths with the learned potential PET-MAD and D3(BJ) (87 atoms): 696 s on 16 vCPUs (AMD EPYC).", "r²SCAN+rVV10 relaxation in our DFT code, with the learned potential PET-MAD choosing the steps, 3 runs (82 to 87 atoms): 131 to 1,165 s each on 16 vCPUs (AMD EPYC, Intel Xeon).", "r²SCAN+rVV10 single point in our DFT code, with a search for lower electronic states, 6 runs (82 to 87 atoms): 148 to 420 s each on 16 vCPUs (AMD EPYC, Intel Xeon, Intel Xeon Platinum 8259CL).", "r²SCAN+rVV10 relaxation of a molecule in our DFT code, with the learned potential PET-MAD choosing the steps (5 atoms): 13 s on 8 vCPUs (AMD EPYC).", "r²SCAN+rVV10 single point of a molecule in our DFT code, with a search for lower electronic states (5 atoms): 20 s on 8 vCPUs (AMD EPYC).", "r²SCAN+rVV10 search for saddles and their ends in our DFT code, with the learned potential PET-MAD choosing the steps (87 atoms): 3,656 s on 16 vCPUs (Intel Xeon).", "rev-vdW-DF2 single point of a molecule in our DFT code, with a search for lower electronic states (5 atoms): 12 s on 8 vCPUs (AMD EPYC).", "RPBE single point of a molecule in our DFT code, with a search for lower electronic states (5 atoms): 16 s on 8 vCPUs (Intel Xeon).", "HSE06-D3(BJ) single point of a molecule in our DFT code, with a search for lower electronic states (5 atoms): 14 s on 8 vCPUs (AMD EPYC).", "rev-vdW-DF2 single point in our DFT code, with a search for lower electronic states (82 atoms): 182 s on 16 vCPUs (AMD EPYC).", "RPBE single point in our DFT code, with a search for lower electronic states (82 atoms): 160 s on 16 vCPUs (Intel Xeon).", "HSE06-D3(BJ) single point in our DFT code, with a search for lower electronic states (82 atoms): 23 s on one H200.", "rev-vdW-DF2 single points on 3 structures in our DFT code, with a search for lower electronic states (87 atoms): 400 s on 16 vCPUs (Intel Xeon 6975P-C).", "RPBE single points on 3 structures in our DFT code, with a search for lower electronic states (87 atoms): 452 s on 16 vCPUs (AMD EPYC).", "HSE06-D3(BJ) single points on 3 structures in our DFT code, with a search for lower electronic states (87 atoms): 69 s on one H100.", "r²SCAN+rVV10 force constants by finite differences in our DFT code, 4 runs (82 to 87 atoms): 974 to 2,825 s each on 16 vCPUs (AMD EPYC, Intel Xeon, Intel Xeon 6975P-C).", "r²SCAN+rVV10 force constants by finite differences in our DFT code (5 atoms): 76 s on 8 vCPUs (AMD EPYC).", "single points of a molecule or a capped cluster in HSE06-D3(BJ), ωB97M-V, r²SCAN+rVV10, in a triple-zeta basis, in our DFT code, 5 runs (5 to 23 atoms): 7 to 136 s each on 8 vCPUs (AMD EPYC, Intel Xeon)."]}